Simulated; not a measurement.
{"series": "Guests at the coincidence interface of hcp Co(0001) with Ti-terminated TiN(111)", "what_changes": "the guest", "about": "These values are gathered from the members' own records, and the series may have further members that aren't given here. A pair of members is compared in the methods that have both. The methods disagree on it if two put it in opposite orders, each by more than any stated margin, and it's otherwise too close to tell if one is within that margin. Signs are counted likewise. A percentage is null where the mean size is within the margin. Agreement between methods doesn't show that they're right.", "quantities": [{"quantity": "segregation energy, in eV: the guest's lowest form at the interface less its lowest in the bulk, so negative where it's bound", "methods_and_checks": ["In our tests on 6 cases at interfaces, twice the area moved the lowest segregation energy by 0.04 eV on average (8% of the mean size, and at most 0.11 eV), and the change in the work of separation by 0.07 eV on average (8% of the mean size, and at most 0.18 eV). Harder searches on other potentials found a form over 0.05 eV lower, in the bulk or at the interface, in none of 20 random cases, and on the faces in 4 of 20. None of those tests had a compound wire or SiO2. Too few measurements could be compared to pass or fail our segregation energies at interfaces. Against the only one, a loosely measured enthalpy at Al's interface with Al₂O₃, r²SCAN bound the guest too weakly, by 57% of the measured size."], "members": [{"member": "H"}, {"member": "C"}, {"member": "O"}]}, {"quantity": "change in the ideal work of separation, in eV for each guest, when the interface is parted into two free faces, with the guest on the face of the wire", "methods_and_checks": ["In our tests on 6 cases at interfaces, twice the area moved the lowest segregation energy by 0.04 eV on average (8% of the mean size, and at most 0.11 eV), and the change in the work of separation by 0.07 eV on average (8% of the mean size, and at most 0.18 eV). Harder searches on other potentials found a form over 0.05 eV lower, in the bulk or at the interface, in none of 20 random cases, and on the faces in 4 of 20. None of those tests had a compound wire or SiO2. This sort missed its lab check, of the sign of a guest's effect on adhesion. With the guest in the lowest form that counted on either face, r²SCAN (in some cases r²SCAN+rVV10) had the right sign in 12 of 13 cases where it lowers a measured adhesion, and in 6 of 11 where it raises one (3 of 11 before we found values on oxides' faces unsound, and stopped counting them). With the guest kept on the wire's face those were 9 of 13 and 9 of 11. Most of the measurements are loose, and a bare face can be far more reactive than a real one."], "members": [{"member": "H"}, {"member": "C"}, {"member": "O"}]}, {"quantity": "change in the ideal work of separation, in eV for each guest, when the interface is parted into two free faces, with the guest on the face of the other material", "methods_and_checks": ["In our tests on 6 cases at interfaces, twice the area moved the lowest segregation energy by 0.04 eV on average (8% of the mean size, and at most 0.11 eV), and the change in the work of separation by 0.07 eV on average (8% of the mean size, and at most 0.18 eV). Harder searches on other potentials found a form over 0.05 eV lower, in the bulk or at the interface, in none of 20 random cases, and on the faces in 4 of 20. None of those tests had a compound wire or SiO2. This sort missed its lab check, of the sign of a guest's effect on adhesion. With the guest in the lowest form that counted on either face, r²SCAN (in some cases r²SCAN+rVV10) had the right sign in 12 of 13 cases where it lowers a measured adhesion, and in 6 of 11 where it raises one (3 of 11 before we found values on oxides' faces unsound, and stopped counting them). With the guest kept on the wire's face those were 9 of 13 and 9 of 11. Most of the measurements are loose, and a bare face can be far more reactive than a real one."], "members": [{"member": "H"}, {"member": "C"}, {"member": "O"}]}]}